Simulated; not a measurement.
{"formula": "Sc2SnSe4", "space_group": "Cmcm", "property": "Mössbauer parameters", "of": {"nucleus": "119Sn"}, "method": {"name": "r²SCAN", "program": "dft", "known_error": "In our tests its isomer shifts missed 27 measured ones by 0.12 mm/s on average, and its splittings were typically a quarter off, and too large for tin(II)."}, "notes": ["The parameters are for atoms at rest. Velocities are for the γ ray of 23.87 keV. The splitting has the sign of eQVzz, for the excited level's tabulated quadrupole moment Q of −132 mb (Stone, IAEA, INDC(NDS)-0833, 2021).", "The isomer shift is against CaSnO₃ or SnO₂, from the density at the nucleus by a straight line that is fitted to the measured shifts of 27 sites. How well it ranks similar crystals hasn't been tested.", "Spin–orbit coupling is left out, which can move the gradients at and beside Sn. In our tests it moved some heavy elements' by next to nothing, and Bi's in Bi₂Se₃ by over half."], "caution": "The crystal's structure or ground state is in some doubt; see the notes after the results.", "values": {"sites": {"Sn": {"isomer_shift_mm_per_s": 3.81, "quadrupole_splitting_mm_per_s": -1.77, "Vzz_1e21_V_per_m2": 21.3, "asymmetry": 0.19, "Vzz_axis": "along c"}}}, "structure": {"cell": {"a": 3.917, "b": 12.971, "c": 13.495}, "sites": [["Sc", "8f", 0, 0.3608, 0.0617], ["Sn", "4c", 0, 0.0912, 0.25], ["Se", "4a", 0, 0, 0], ["Se", "4c", 0, 0.4387, 0.25], ["Se", "8f", 0, 0.2678, 0.6141]], "relaxed_in": "r²SCAN", "starting_structure": "a calculated one from the Alexandria database"}, "ground_state": {"method": "r²SCAN", "program": "dft", "energy_above_hull_meV_per_atom": 44, "magnetic_order": "none"}, "notes_on_the_results": {"notes": ["By Löwdin's projections, Sn's valence shell holds 1.91 s and 1.59 p electrons, of which the p orbital along the axis of Vzz holds 0.41 electrons, and the two across it 0.59 each on average. These counts move charge from anions to cations, so they compare only between sites with like neighbours, and to about 0.03 electron. In our tests an imbalance of under 0.2 electron followed the gradient poorly. In a few test crystals an s electron was worth about +3.6 mm/s of shift, and a p electron −0.4.", "The remaining notes are on the crystal's structure and ground state.", "Another structure of this formula, one built by analogy in space group Pnma, lies 6 meV per atom below the crystal.", "At its size, the gap in r²SCAN is typically 20 to 40% too narrow, by our tests, and can be under half the real one."]}, "run_times": {"this_property": ["r²SCAN single point with electric field gradients (14 atoms, 180 k-points): 35 s on 4 vCPUs (AMD EPYC).", "r²SCAN single point (14 atoms, 180 k-points): 46 s on 4 vCPUs (AMD EPYC).", "Together these used 5.4 vCPU-minutes."]}}